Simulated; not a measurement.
{"subject": "Diffusion of one Mn adatom on Ag(111) under 1.5% of biaxial tension", "series": ["Adatoms on Ag(111) under 1.5% of biaxial tension, in which the adatom changes", "Mn adatoms on Ag(111), under strain, in which the biaxial strain changes"], "substrate": "The cell has Ag₆₄ and one adatom, in 11.70 × 11.70 Å at 60°, and is 22.6 Å high. It was cut from the fcc crystal (a = 4.077 Å in r²SCAN+rVV10), with close-packed rows along x, and its lowest 32 atoms are held. The clean slab was relaxed in each semilocal method, also from one random shake, which found nothing lower by over 0.02 eV. No other reconstruction was tried, whatever the real face does.", "method": {"r²SCAN+rVV10": "Plane-wave PAW in the DFT code, with a cutoff of 510 eV (the middle of a smooth one), 3 × 3 k-points centred on Γ, Gaussian smearing of 0.15 eV extrapolated to zero, and a dipole correction. Spin is collinear, with a free moment. Each site and saddle is converged to 0.03 eV/Å on DFT's own forces, and each saddle's DFT curvature along its path is negative or nearly zero, unless a doubt says otherwise. Forces had an SCF tolerance of 1e-6 eV an atom, which is looser than the default. Each energy had the default, and the program's search for lower electronic states.", "PBEsol": "Converged in the same way at its own lattice constant (-0.6%), with a cutoff of 420 eV. Its points began at r²SCAN+rVV10's, and it had no search of its own for other sites or paths.", "RPBE": "Converged in the same way at its own lattice constant (+3.3%), with a cutoff of 420 eV. Its points began at r²SCAN+rVV10's, and it had no search of its own for other sites or paths.", "search": "The learned potential PET-OMat-S v1.0.0, corrected to this case's 13 r²SCAN+rVV10 points, proposed the structures. From 6 unlike places it found 2 sites and traced 1 path between sites, and 4 exchanges with one surface atom, of which DFT followed the lowest if it came within about 0.6 eV of the hops. Every energy here is DFT's, but which sites a saddle joins, and the stability of each point in other directions, rest on that corrected potential. An exchange that DFT didn't follow can still end far below the adatom's lowest site.", "left_out": "The energies have no zero-point or thermal part, and no spin–orbit coupling. The cell is neutral, and the surface has no defects but those named."}, "known_errors": ["No measurement on a strained, capped, alloyed or partly covered metal was compared. Against 87 measured barriers on flat faces, mostly of metals, r²SCAN+rVV10's median error is 26% (0.08 eV), more often too high than too low, which misses our mark of 20%. Between cases that share an adatom or a substrate and differ by over 0.1 eV, it has the right order in 169 of 186 pairs, with a mean error of 47% of the mean difference. The measurements have errors too, and those of different laboratories sometimes differ severalfold. On the 67 that all three have, the median errors are 25% in r²SCAN+rVV10, 26% in PBEsol and 19% in RPBE.", "Against 26 measured adsorption energies of metal atoms, nearly all on metals, r²SCAN+rVV10's median error is 26% (0.53 eV; always guessing the measured median gives 15%), and it binds too strongly in 21. That misses our mark of 10%.", "A harder search from other starts, begun on another potential, was made for 24 random cases of this sort. It changed none of 31 barriers by over 0.03 eV, and 2 more had a value in only one of the searches. Rearranged structures are only met by chance, and it met one over 0.1 eV below the usual search's lowest in 1 of those cases. In one its lowest site was 1.6 eV (20%) higher.", "In 15 random cases on flat metals, two more layers with a finer k-mesh and more vacuum changed barriers by a mean of 0.01 eV (2% of their mean size) and at most 0.03 eV, and adsorption energies by a mean of 0.04 eV (1% or less of their mean size) and at most 0.14 eV. In 1 case the larger cell gave no barrier. In one more the two cells' lowest sites were unlike structures, 2.8 eV apart.", "In 11 random cases on flat metals, a wider cell changed barriers by a mean of 0.01 eV (3% of their mean size) and at most 0.07 eV, and adsorption energies by a mean of 0.04 eV (1% of their mean size) and at most 0.11 eV. In one more the two cells' lowest sites were unlike structures, 1.1 eV apart."], "meanings": "An adsorption energy is from the clean slab and the free atom, and is negative where the atom binds. A barrier for hopping is the highest saddle on the lowest route that was found from the adatom's lowest site to a copy of it, less that site's energy. A structure counts as rearranged, and not as a site, if an atom of the slab has left its place, or if the adatom lies over 2 Å below where it would touch the slab from above (by covalent radii).", "energies_eV": {"barrier for hopping, in the easiest direction": {"r²SCAN+rVV10": 0.048, "PBEsol": 0.056, "RPBE": 0.041}, "adsorption energy": {"r²SCAN+rVV10": -2.035, "PBEsol": -2.307, "RPBE": -1.436}}, "agreement_between_methods": ["The barrier for hopping spans 0.015 eV among these 3 methods, or 31% of their mean size.", "The adsorption energy spans 0.871 eV among these 3 methods, or 45% of their mean size.", "They agree on the sign of each energy that more than one of them gives."], "rates_per_second": {"about": "At 25, 100, 250 and 400 °C, for crossing one copy of that saddle from the site that its barrier counts from, by transition-state theory with no tunnelling or recrossing. Every method takes r²SCAN+rVV10's prefactors, which treat the adatom alone, on a held slab, as a quantum harmonic oscillator. The prefactors haven't been checked against measurements, and an error of 0.1 eV in a barrier changes a rate 49-fold at 25 °C and 5.6-fold at 400 °C.", "hopping, in the easiest direction": {"prefactor": "1.6e12, 1.6e12, 1.6e12, 1.6e12 (from vibrations of 2.3, 2.3 and 4.6 THz at the site, and 3.3 and 4.7 THz across the saddle)", "note": "The barrier is under 3 kT from 25 °C in r²SCAN+rVV10, PBEsol and RPBE. The motion is then no longer by separate hops, and the rate is only a scale.", "r²SCAN+rVV10": "2.5e11, 3.6e11, 5.6e11, 7.1e11", "PBEsol": "1.8e11, 2.8e11, 4.7e11, 6.2e11", "RPBE": "3.3e11, 4.5e11, 6.5e11, 8.0e11", "fastest_over_slowest": "1.8, 1.6, 1.4, 1.3"}}, "routes_in_r²SCAN+rVV10": {"barrier for hopping, in the easiest direction": "Routes of this height span the whole plane. On the corrected potential one of them has 2 moves, of 1.7 and 1.7 Å, and advances by (-2.9, 0.0) Å."}, "sites_and_saddles_in_r²SCAN+rVV10": {"lowest site": {"place": "an fcc hollow (above no atom of the second layer)", "nearest_neighbours_A": "1 Ag at 2.66, 2 Ag at 2.67", "height_over_the_clean_slab's_outermost_atom_A": 2.01, "most_displaced_atom_of_the_slab": "Ag, by 0.05 Å", "adatom's_Bader_charge_e": 0.55, "adatom's_Hirshfeld_moment_muB": 5.0, "cell's_moment_muB": 4.96, "change_in_the_work_function_eV": -0.49, "atoms_around_the_adatom_A": "Mn 0.00 0.00 0.00; Ag -1.50 -0.87 -2.02; Ag 1.50 -0.87 -2.02; Ag 0.00 1.74 -2.02; Ag 0.00 -3.36 -1.99; Ag -2.91 1.68 -1.99; Ag 2.92 1.68 -1.99"}, "saddle of the hop": {"energy_over_the_lowest_site_eV": 0.048, "place": "a bridge", "nearest_neighbours_A": "2 Ag at 2.59, 1 Ag at 3.10", "height_over_the_clean_slab's_outermost_atom_A": 1.99, "most_displaced_atom_of_the_slab": "Ag, by 0.14 Å", "adatom's_Bader_charge_e": 0.55, "adatom's_Hirshfeld_moment_muB": 5.0, "cell's_moment_muB": 4.96, "change_in_the_work_function_eV": -0.49, "adatom's_rough_share_of_the_motion_along_the_path": 0.99, "atoms_around_the_adatom_A": "Mn 0.00 0.00 0.00; Ag 1.58 0.01 -2.05; Ag -1.58 0.01 -2.05; Ag 0.00 -2.44 -1.91; Ag 0.00 2.46 -1.92; Ag 2.94 -2.53 -1.99; Ag -2.94 -2.53 -1.99; Ag -2.94 2.56 -1.99; Ag 2.94 2.56 -1.99; Ag 0.00 -0.82 -4.31"}, "other site 1": {"energy_over_the_lowest_site_eV": 0.004, "place": "an hcp hollow (above an atom of the second layer)", "nearest_neighbours_A": "3 Ag at 2.66", "height_over_the_clean_slab's_outermost_atom_A": 2.0, "most_displaced_atom_of_the_slab": "Ag, by 0.05 Å", "adatom's_Bader_charge_e": 0.56, "adatom's_Hirshfeld_moment_muB": 5.0, "cell's_moment_muB": 4.98, "change_in_the_work_function_eV": -0.49, "atoms_around_the_adatom_A": "Mn 0.00 0.00 0.00; Ag -1.51 0.87 -2.01; Ag 0.00 -1.74 -2.01; Ag 1.51 0.87 -2.01; Ag 0.00 3.36 -1.99; Ag -2.91 -1.68 -1.99; Ag 2.92 -1.68 -1.99"}}, "clean_surface": {"work_function_eV": {"r²SCAN+rVV10": 4.48, "PBEsol": 4.55, "RPBE": 4.19}, "top_layer's_d_band_centre_from_the_Fermi_level_eV": {"r²SCAN+rVV10": {"Ag": -4.4}}}, "free_atom": {"moment_muB": {"r²SCAN+rVV10": 5.0, "PBEsol": 5.0, "RPBE": 5.0}}, "run_times": ["r²SCAN+rVV10 relaxation of a bulk metal in the DFT code (1 atoms): 8 s on 8 vCPUs (AMD EPYC).", "r²SCAN+rVV10 relaxation of a clean slab (64 atoms): 350 s on 16 vCPUs (AMD EPYC).", "search for sites and paths on the learned potential PET-OMat-S v1.0.0 (65 atoms): 84 s on 8 vCPUs (Intel Xeon).", "r²SCAN+rVV10 single points that steer the search in the DFT code, 5 runs (65 atoms): 14 to 19 s each on one H100.", "search for sites and paths on the learned potential PET-OMat-S v1.0.0, corrected to the DFT points so far, 3 runs (65 atoms): 44 to 139 s each on 8 vCPUs (AMD EPYC, Intel Xeon).", "r²SCAN+rVV10 points that settle a minimum, and its search for lower states, in the DFT code, 2 runs (65 atoms): 32 to 38 s each on one H100.", "r²SCAN+rVV10 points that settle a saddle, and its search for lower states, in the DFT code (65 atoms): 37 s on one H100.", "r²SCAN+rVV10 single point of a clean slab, with the search for lower states, in the DFT code (64 atoms): 43 s on one H100.", "r²SCAN+rVV10 states of a free atom in the DFT code (1 atoms): 39 s on 8 vCPUs (AMD EPYC).", "r²SCAN+rVV10 single points for the adatom's vibrations in the DFT code, 2 runs (65 atoms): 39 s each on one H100.", "PBEsol relaxation of a bulk metal in the DFT code (1 atoms): 8 s on 8 vCPUs (AMD EPYC).", "PBEsol relaxation of a clean slab, 2 runs (64 atoms): 33 to 220 s each on 16 vCPUs (AMD EPYC, AMD EPYC 9755).", "PBEsol single point of a clean slab, with the search for lower states, in the DFT code (64 atoms): 341 s on 16 vCPUs (AMD EPYC 9755).", "PBEsol states of a free atom in the DFT code (1 atoms): 10 s on 8 vCPUs (AMD EPYC).", "PBEsol points that settle a minimum, and its search for lower states, in the DFT code, 2 runs (65 atoms): 25 to 32 s each on one H100.", "PBEsol points that settle a saddle, and its search for lower states, in the DFT code (65 atoms): 42 s on one H100.", "RPBE relaxation of a bulk metal in the DFT code (1 atoms): 8 s on 8 vCPUs (AMD EPYC).", "RPBE relaxation of a clean slab, 2 runs (64 atoms): 32 to 329 s each on 16 vCPUs (AMD EPYC, Intel Xeon 6975P-C).", "RPBE single point of a clean slab, with the search for lower states, in the DFT code (64 atoms): 416 s on 16 vCPUs (Intel Xeon).", "RPBE states of a free atom in the DFT code (1 atoms): 13 s on 8 vCPUs (AMD EPYC).", "RPBE points that settle a minimum, and its search for lower states, in the DFT code, 2 runs (65 atoms): 26 to 29 s each on one H100.", "RPBE points that settle a saddle, and its search for lower states, in the DFT code (65 atoms): 49 s on one H100."]}